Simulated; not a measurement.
{"formula": "CaSn2Bi2", "space_group": "R-3m", "property": "electric field gradients and quadrupole couplings", "method": {"name": "r²SCAN+rVV10", "program": "dft", "known_error": "In our tests on 74 crystals, 83 quadrupole couplings of various elements lay typically 10% from the measured ones, and within 25% four times in five, though small ones can be far off."}, "notes": ["The gradients are for atoms at rest. Vzz is the tensor's principal value of largest size. A coupling is the size of eQVzz/h, for the isotope's tabulated quadrupole moment Q (Stone, IAEA, INDC(NDS)-0833, 2021, and for Bi arXiv:2503.19488). The gradients are calculated with harder PAW data than usual, which can change the gradients at elements other than Bi by about a tenth.", "Spin–orbit coupling is left out, which can move the gradients at and beside Sn and Bi. In our tests it moved some heavy elements' by next to nothing, and Bi's in Bi₂Se₃ by over half."], "caution": "Some of these results are doubtful; see the notes after them.", "values": {"sites": {"Ca": {"Vzz_1e21_V_per_m2": 0.26, "asymmetry": 0.0, "isotope": "43Ca", "quadrupole_coupling_size_MHz": 0.254, "highest_NQR_line_MHz": 0.054}, "Sn": {"Vzz_1e21_V_per_m2": -3.38, "asymmetry": 0.0}, "Bi": {"Vzz_1e21_V_per_m2": -11.3, "asymmetry": 0.0, "Vzz_axis": "along c", "isotope": "209Bi", "quadrupole_coupling_size_MHz": 116, "highest_NQR_line_MHz": 19.3}}}, "structure": {"cell": {"a": 4.515, "c": 27.139}, "sites": [["Ca", "3a", 0, 0, 0], ["Sn", "6c", 0, 0, 0.2039], ["Bi", "6c", 0, 0, 0.4058]], "relaxed_in": "r²SCAN+rVV10", "starting_structure": "a calculated one from the Alexandria database"}, "ground_state": {"method": "r²SCAN+rVV10", "program": "dft", "energy_above_hull_meV_per_atom": 56, "magnetic_order": "none"}, "notes_on_the_results": {"notes": ["By Löwdin's projections, Bi's p orbital along the axis of Vzz holds 1.28 electrons, and the two across it 1.20 each on average. These counts move charge from anions to cations, so they compare only between sites with like neighbours, and to about 0.03 electron. In our tests an imbalance of under 0.2 electron followed the gradient poorly.", "At Ca and Sn, a coarser mesh of k-points may change the gradient by up to a quarter, or by 0.04 × 10²¹ V/m² where it is small."]}, "run_times": {"this_property": ["r²SCAN+rVV10 single point with electric field gradients, 2 runs (5 atoms, 800 eV cutoff): 25 s (1,372 k-points) and 45 s (2,700 k-points) on 16 vCPUs (Intel Xeon).", "r²SCAN+rVV10 single point (5 atoms, 722 k-points): 37 s on 4 vCPUs (Intel Xeon).", "Together these used 21 vCPU-minutes."]}}